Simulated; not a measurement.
{"formula": "Cs3TlTe2O8", "space_group": "P-3m1", "property": "orbital make-up of the electronic states", "method": {"name": "r²SCAN, with Löwdin's projections of the states", "program": "our DFT code", "known_error": "In our tests on 61 crystals, our DFT code and VASP agreed within 0.05 eV on a centre and 1 point on a share nine times in ten, but another choice of orbitals often changes a share by 10 to 60% of itself, and typically moves a centre by 0.1 eV, or by 0.3 for an early metal's d and 0.7 for a metal's p."}, "notes": ["Our DFT code projects the states on free atoms' orbitals, made orthogonal by Löwdin's method, and our own script averages over energy, so counts and shares are approximate.", "A shell's centre is the mean energy of the middle 80% of its filled states, over all its element's atoms, and its marks are the means around their 10% and 90% points. Its count includes its share of the bonds, so a formally empty shell has one too.", "What a shell has below the lowest energy that is counted, as in the 2s bands of N, O and F, is left out, so its count can be short.", "Energies are from the valence-band top, and states are counted down to −12 eV, or −17 for Cs 5p, Tl 6s and Te 5s. A shell may have gaps between its marks, so its centre is a mean and needn't be a level. Weight in a distant band can pull a mark far out, and the centre too.", "The shares of the highest filled and the lowest empty state are means over any states that are degenerate with them. Those within 0.3 eV can differ, since a flatter band nearby can outweigh that state.", "The rest of the states lies in shells that aren't named, such as most elements' outer s, or in no orbital, as between the atoms. Most metals' empty p shells aren't projected on, so their neighbours' counts and shares take in part of that weight.", "The empty d shell of Cs isn't projected on, so the other atoms' shares take in part of that weight.", "These states are calculated without spin–orbit coupling, which would split Cs 5p, Te 5p and Tl 6p.", "The remaining notes are on the crystal's structure and ground state.", "The gap in r²SCAN is typically 20 to 30% too narrow, by our tests."], "values": {"filled_shells": {"Cs 5p": {"electrons_per_atom": 5.9, "centre_eV": -6.22, "lower_mark_eV": -6.5, "upper_mark_eV": -5.5}, "Tl 6s": {"electrons_per_atom": 1.8, "centre_eV": -2.12, "lower_mark_eV": -5.1, "upper_mark_eV": -0.1}, "Tl 6p": {"electrons_per_atom": 0.5, "centre_eV": -3.61, "lower_mark_eV": -6.9, "upper_mark_eV": -1.1}, "Te 5s": {"electrons_per_atom": 0.7, "centre_eV": -8.11, "lower_mark_eV": -8.5, "upper_mark_eV": -7.3}, "Te 5p": {"electrons_per_atom": 1.4, "centre_eV": -3.94, "lower_mark_eV": -5.0, "upper_mark_eV": -2.5}, "O 2p": {"electrons_per_atom": 5.0, "centre_eV": -1.65, "lower_mark_eV": -4.8, "upper_mark_eV": -0.6}}, "shares_within_0.3_eV_of_the_valence_band_top_percent": {"O 2p": 61, "Tl 6s": 32, "Te 5p": 1, "Te 5s": 1, "the rest": 5}, "shares_within_0.3_eV_of_the_conduction_band_bottom_percent": {"O 2p": 35, "Te 5s": 23, "Tl 6p": 17, "Tl 6s": 1, "the rest": 25}, "shares_of_the_highest_filled_state_percent": {"O 2p": 61, "Tl 6s": 33, "Te 5p": 1, "the rest": 5}, "shares_of_the_lowest_empty_state_percent": {"O 2p": 32, "Te 5s": 20, "Tl 6p": 18, "the rest": 31}}, "structure": {"cell": {"a": 6.598, "c": 8.475}, "sites": [["Cs", "1a", 0, 0, 0], ["Cs", "2d", "1/3", "2/3", 0.3393], ["Tl", "1b", 0, 0, 0.5], ["Te", "2d", "1/3", "2/3", 0.7898], ["O", "2d", "1/3", "2/3", 1.0037], ["O", "6i", 0.1844, 0.8156, 0.7097]], "relaxed_in": "r²SCAN", "starting_structure": "a calculated one from the Alexandria database"}, "ground_state": {"method": "r²SCAN", "program": "our DFT code", "energy_above_hull_meV_per_atom": 23, "magnetic_order": "none"}, "notes_on_the_results": {"notes": ["The highest energy at which Cs 5p holds most of the states is −5.82 eV, and the next band begins 0.75 eV above that."]}, "run_times": {"this_property": ["Our DFT code, r²SCAN single point with density of states (14 atoms, 75 k-points, 700-point k-mesh for the density of states): 11 s on 16 vCPUs (AMD EPYC)."]}}